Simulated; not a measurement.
{"formula": "Ba2CaZn3", "space_group": "Cmmm", "property": "optical response and colour of a metal", "method": {"name": "r²SCAN", "program": "dft", "known_error": "In our tests on 21 metals, its reflectance near 633 nm missed the measured one by 4 percentage points in the median, but by 19 to 28 in copper, TiN and AuAl₂, and in an earlier test by 38 in VN."}, "notes": ["The spectrum is that of independent particles, without local fields or spin–orbit coupling. The free electrons' damping isn't calculated, but taken as 0.1 eV. The transitions between bands are smeared by 0.1 eV, and their lifetimes, which would smooth peaks and dips, are left out.", "A reflectance is a flat surface's at normal incidence, and the colour is that of its mirror reflection in daylight. They and ε are means over polarisations. The film is free-standing and has that mean ε, and the sunlight is AM1.5G. The sphere is far smaller than the wavelength, and a value for a range is a mean over photon energy.", "The lowest plasmon is taken as the first energy at which ε₁ rises through zero with an ε₂ under 2, or under 5 if that zero is sharp. The strongest peak of energy loss can lie far higher. Over 8 eV ε₁ often grazes zero, so the plasmon can be many eV wide, and another zero could have counted. Its energy hasn't been tested against measurement."], "values": {"unscreened_plasma_energy_of_free_electrons_eV": 3.17, "least_unscreened_plasma_energy_over_polarisations_eV": 2.81, "polarisation_of_plasmon_and_onset": "along a", "lowest_plasmon_eV": 8.77, "interband_onset_eV": null, "reflectance_percent": {"450 nm": 57, "550 nm": 59, "633 nm": 58, "650 nm": 58}, "permittivity_at_633_nm": {"ε1": -6.0, "ε2": 11}, "interband_ε2": {"0.5 eV": 103, "0.75 eV": 50, "1 eV": 26, "1.25 eV": 16, "1.5 eV": 12, "2 eV": 11, "3 eV": 4.8, "5 eV": 2.9}, "plasmonic_quality_−ε1/ε2_at_633_nm": 0.52, "colour_CIELAB": {"L*": 81, "a*": -2, "b*": 3, "C*": 3}, "sunlight_absorbed_by_an_opaque_piece_percent": 34, "daylight_through_a_10_nm_film_percent": 39, "width_of_hyperbolic_range_eV": 0.0, "absorption_of_a_small_sphere_in_water_um2_per_um3": {"400 to 700 nm": 35, "700 to 1350 nm": 6.9}, "mean_interband_ε2_from_800_to_2500_nm": 35}, "structure": {"cell": {"a": 5.587, "b": 16.83, "c": 7.786}, "sites": [["Ba", "2a", 0, 0, 0], ["Ba", "2d", 0, 0, 0.5], ["Ba", "4i", 0, 0.3336, 0], ["Ca", "4j", 0, 0.3332, 0.5], ["Zn", "4l", 0, 0.5, 0.2698], ["Zn", "8n", 0, 0.1741, 0.2926]], "relaxed_in": "r²SCAN", "starting_structure": "a calculated one from the Alexandria database"}, "ground_state": {"method": "r²SCAN", "program": "dft", "energy_above_hull_meV_per_atom": 75, "magnetic_order": "none"}, "notes_on_the_results": {"notes": ["The free electrons' plasma energy is 3.17 eV (3.4 along a, 3.3 along b and 2.8 along c). The plasmon is given for light polarised along a, where the crystal conducts best. That polarisation's ε₁ first rises through zero at 3.84 eV, but with an ε₂ of 4.8 that is too damped to count as a plasmon. With such a loss a zero counts only if its width is under a fifth of its energy, and this one's width is 3.61 eV. The lowest zero that is sharp, or has little loss, is the plasmon at 8.77 eV.", "Up to 8 eV, the mean ε₂ of the transitions between bands has a local peak of 6.3 at 4.1 eV. For light polarised along a, the ε₂ of the transitions between bands is already over 1 at 0.3 eV, the lowest energy that is looked at, so no onset is given. A clear window, in which it stays under 1 just above the plasmon, is looked for only where the plasmon lies under 5 eV.", "Between 0.5 and 5 eV, a small sphere of it in water absorbs with its most prominent peak at 3.20 eV, where its cross-section for each volume is 66 μm² per μm³ and ε is −2.7 + 4.2i for the polarisation that absorbs most. By 5 eV that cross-section has risen further, to 164. The sphere's plasmon needs ε₁ near −3.5 and a small ε₂.", "From 3.85 eV to 3.97 eV, ε₁ is negative for one polarisation and positive for another. But to count as hyperbolic it has to be larger in size than ε₂ in both, and no such range is 0.05 eV wide. Within that stretch it comes nearest at 3.92 eV, where ε is 0.09 + 5.3i along a, −0.06 + 5.2i along b and −3.7 + 7.3i along c."]}, "run_times": {"this_property": ["r²SCAN single point with independent-particle optics (12 atoms, 162 k-points, 197 bands, k·p interpolation between the k-points): 3.4 min on 4 vCPUs (Intel Xeon)."]}}